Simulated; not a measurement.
{"formula": "Na2Se", "space_group": "Fm-3m", "property": "the gap in a hybrid made for molecules, with unscreened exchange at long range", "method": {"name": "a long-range corrected hybrid, starting from the crystal as relaxed in r²SCAN+rVV10", "program": "dft", "settings": {"hybrid": "LC-wPBE"}, "run_in": "LC-ωPBE", "as_run": ["The DFT code calculated the crystal as relaxed in r²SCAN+rVV10, with no atom moved, in LC-ωPBE, which has no exact exchange at short range and 100% at long range, on PBE."], "in_general": "CAM-B3LYP (Yanai et al., 2004) and LC-ωPBE (Vydrov and Scuseria, 2006) lack a crystal's screening. Spin–orbit coupling and zero-point motion are left out. Allowing for those, in our tests CAM-B3LYP's gaps were 1 to 3 eV too wide in semiconductors and main-group oxides, and LC-ωPBE's 4 to 5, reaching 5 and 7 with partly filled d shells. CAM-B3LYP was within about 1 eV in alkali halides and alkaline-earth fluorides. The DFT code gives the levels and the moments. Our own scripts find the band edges, taking levels between the k-mesh's points from a like hybrid of shorter range."}, "notes": ["The DFT code calculated the crystal as relaxed in r²SCAN+rVV10, with no atom moved, in LC-ωPBE, which has no exact exchange at short range and 100% at long range, on PBE."], "structure": {"cell": {"a": 6.751}, "sites": [["Na", "8c", 0.25, 0.25, 0.25], ["Se", "4a", 0, 0, 0]], "relaxed_in": "r²SCAN+rVV10", "starting_structure": "a measured one from the Crystallography Open Database"}, "values": {"band_gap_by_LC-ωPBE_in_eV": 7.63}, "notes_on_the_results": {"notes": ["Band gap (LC-ωPBE): 7.63 eV, direct, at Γ. r²SCAN+rVV10's own gap is 2.63 eV, and direct."]}, "run_times": {"this_calculation": ["LC-ωPBE single point (3 atoms, 5×5×5 k-mesh): 6 s on 16 vCPUs (AMD EPYC).", "The DFT code, double-range-separated hybrid single point with band energies (3 atoms, 5×5×5 k-mesh, bands at 2 k-points): 14 s on 16 vCPUs (AMD EPYC).", "Together these used 5.3 vCPU-minutes."]}}